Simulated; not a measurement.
{"formula": "C14H4S12", "space_group": "P-1", "property": "band gap under pressure", "method": {"name": "r²SCAN+rVV10, from cells of slightly less and more volume with the shape and atoms relaxed, at 0 K", "program": "dft", "known_error": "In our tests of r²SCAN on nine mostly stiff crystals without moments, the gap's dE/d ln V was on average 1.0 eV from the measured one and its dE/dP 7 meV per GPa, though a soft crystal's error per GPa can be many times that."}, "notes": ["Its molecules, chains or layers are only weakly bound to one another, so the modulus, and any slope per GPa, is rough."], "caution": "The crystal's structure or ground state is in some doubt; see the notes after the results.", "values": {"gap_slope_with_pressure_meV_per_GPa": -176, "gap_slope_with_log_volume_eV": 2.41, "least_direct_gap_slope_with_log_volume_eV": 2.12, "hydrostatic_bulk_modulus_GPa": 13.7}, "structure": {"cell": {"a": 6.149, "b": 6.371, "c": 12.144, "alpha": 97.68, "beta": 103.71, "gamma": 97.61}, "sites": [["C", "2i", 0.0014, 0.0953, 0.4818], ["C", "2i", 0.228, 0.494, 0.9727], ["C", "2i", 0.2323, 0.3061, 1.0085], ["C", "2i", 0.2626, 0.9016, 0.3839], ["C", "2i", 0.3161, 0.3267, 0.7765], ["C", "2i", 0.3208, 0.1359, 0.8125], ["C", "2i", 0.4014, 0.8481, 0.3173], ["H", "2i", 0.2707, 0.2948, 0.0991], ["H", "2i", 0.2614, 0.6449, 0.0321], ["S", "2i", 0.1597, 0.7268, 0.4682], ["S", "2i", 0.166, 0.1507, 0.3875], ["S", "2i", 0.1682, 0.5193, 0.8264], ["S", "2i", 0.1818, 0.059, 0.9146], ["S", "2i", 0.4878, 0.0195, 0.2279], ["S", "2i", 0.4966, 0.5998, 0.3059]], "relaxed_in": "r²SCAN+rVV10", "starting_structure": "a measured one from the Crystallography Open Database"}, "ground_state": {"method": "r²SCAN+rVV10", "program": "dft", "energy_above_hull_meV_per_atom": 365, "band_gap_eV": 1.17, "magnetic_order": "none"}, "notes_on_the_results": {"notes": ["With 2% less and more volume (steps of 0.02 in ln V), and the shape and atoms relaxed, the pressure changes by +0.30 and −0.25 GPa, which is a bulk modulus of 13.7 GPa. Each 1% of volume changes a by 0.31%, b by 0.37% and c by 0.23%, and the angles too.", "The r²SCAN+rVV10 gap changes by −49 meV when squeezed and by +47 meV when stretched, so dE/d ln V is 2.41 eV and dE/dP is −175.8 meV per GPa.", "The least direct gap changes by −43 meV when squeezed and by +42 meV when stretched, so its dE/d ln V is 2.12 eV and its dE/dP is −154.6 meV per GPa.", "The remaining notes are on the crystal's structure and ground state.", "In our tests on crystals of molecules, so narrow a gap in r²SCAN+rVV10 was typically 25 to 40% narrower than HSE06's, which may itself be too narrow."]}, "run_times": {"this_property": ["r²SCAN+rVV10 relaxation in a fixed cell, 11 runs (30 atoms, 108 k-points): from 19 s (1 step) to 82 s (7 steps) on 16 vCPUs, summing to 9.8 min.", "r²SCAN+rVV10 single point with band energies, 3 runs (30 atoms, 24 k-points, bands at 58 k-points): 18 to 20 s each on 16 vCPUs (Intel Xeon), summing to 57 s.", "Together these used 2.9 vCPU-hours."]}}